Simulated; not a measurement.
{"formula": "RuSeS", "space_group": "P2_13", "property": "refractive index and optical absorption", "method": {"name": "r²SCAN by independent particles, moved to HSE06's gap, without excitons, local fields, phonons or spin–orbit coupling", "program": "dft", "known_error": "In our tests on 54 crystals with direct gaps over 1.2 eV, it missed the refractive index measured below the gap by 3% on average, while Abbe numbers were about a quarter too high, and absorption near the edge was often only half the measured."}, "notes": ["The onsets share the error of HSE06's gap. In our tests on 13 compounds of Ru, Rh or Os without moments, to which it gave under 2.3 eV, HSE06's gap was always wider than the measured one, by 0.35 eV on average."], "caution": "Some of these results are doubtful; see the notes after them.", "values": {"refractive_index_at_long_wavelengths": 3.68, "electronic_permittivity": 13.5, "refractive_index_at_589_nm": 4.22, "abbe_number": null, "onset_of_direct_absorption_at_1_per_μm_eV": 2.21, "onset_above_band_gap_eV": 0.78, "onset_of_direct_absorption_at_10_per_μm_eV": 2.71, "direct_absorption_at_589_nm_per_μm": 0.81, "efficiency_of_an_ideal_solar_cell_0.5_μm_thick_by_direct_absorption_percent": 13.9}, "structure": {"cell": {"a": 5.804}, "sites": [["Ru", "4a", 0.008, 0.008, 0.008], ["Se", "4a", 0.3821, 0.3821, 0.3821], ["S", "4a", 0.6151, 0.6151, 0.6151]], "relaxed_in": "r²SCAN", "starting_structure": "a calculated one from the Materials Project"}, "ground_state": {"method": "r²SCAN", "program": "dft", "energy_above_hull_meV_per_atom": 18, "magnetic_order": "none"}, "notes_on_the_results": {"notes": ["Every transition is moved up by 0.69 eV, which makes the least direct gap 1.71 eV, as in HSE06. The band gap in HSE06 is 1.44 eV, and without phonons nothing is absorbed between the two.", "The transition across r²SCAN's least direct gap, at Γ, is forbidden or nearly so: its Kane energy 2|p|²/m is under 0.01 eV. The first transition at that point whose mean Kane energy is 1 eV or more lies 1.11 eV higher.", "Direct absorption that is under 1 per μm, but can still matter in a thick piece, begins at the least direct gap of 1.71 eV.", "Up to 9 eV, the mean ε₂, smoothed, has a peak of 28 at 3.8 eV.", "Light of 589 nm lies above the direct gap, so the index there is the real part of a complex one, which we haven't tested and which can change fast with the wavelength. The index rises by 0.6690 from 656 to 486 nm, for an Abbe number of 4.8, which doesn't count, since the crystal absorbs at or near those wavelengths.", "Sunlight (AM1.5G) offers 31.4 mA/cm² above the band gap of 1.44 eV, of which a film 500 nm thick on a mirror, with no reflection at its front, absorbs 13.5 by direct transitions. With only the radiative loss of a perfect absorber with that gap, a film's efficiency would be 13.9%.", "The remaining notes are on the crystal's structure and ground state.", "At its size, the gap in r²SCAN is typically 20 to 40% too narrow, by our tests, and can be under half the real one."]}, "run_times": {"this_property": ["HSE06 single point with band energies (12 atoms, 5×5×5 k-mesh, bands at 3 k-points): 44 s on 16 vCPUs (AMD EPYC).", "r²SCAN single point with independent-particle optics, 2 runs (12 atoms, 250 k-points): 22 s (1 k-point for the optics, 37 empty bands) and 4.9 min (61 empty bands) on 4 vCPUs (AMD EPYC).", "Together these used 33 vCPU-minutes."]}}